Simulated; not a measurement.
{"formula": "WO3", "space_group": "P2_1/c", "property": "a dopant's or impurity's charge states, levels and formation energy", "of": {"defect": "Y on W's site"}, "series": ["Guests on W's site in WO3 (P2_1/c)", "Y on W's site in different crystals"], "results": {"r²SCAN": {"method": {"name": "r²SCAN supercell at one k-point, searched from several starting structures in PBEsol, corrected for its size, and set against HSE06's band edges, with the energies of the states that are stable or nearly so from a larger supercell of 160 atoms", "program": "VASP 6.6.1 for the supercells and the alignment of the band edges, and our DFT code for the host's permittivities, gap in HSE06 and competing phases, with our own scripts for the search, the relaxations and the size correction", "known_error": "As it's run here, against 16 measured levels of s and p elements on a site (12 in Si or Ge), this method was 0.09 eV off on average, or 7% of the gap (34% at worst), where guessing mid-gap is 31% off. That passed our mark. It gave no value for 2 more. The tests of the method as it's run here weren't blind: the calculation, and our rules for which values count, were refined after results on those cases had been seen, though nothing was fitted to them. Formation energies were checked only for 8 interstitial 3d metals in Si, and were 0.43 eV (16%) from measured ones on average, and mostly too low.", "formation_energies": "They are VASP's, all raised by 0.45 eV, which is our DFT code's difference from it on single points at a charge of −3, each with its own elements. That is because VASP's PAW files here are lighter. The codes' difference can change with the guest's valence and bonds, so at another charge most of that shift may not apply."}, "values": {"host_band_gap_in_HSE06_eV": 3.1, "stable_charges": [-1, -3], "further_charges_may_be_stable": true, "transition_levels": [{"charges": "-1/-3", "above_valence_band_eV": 1.47, "below_conduction_band_eV": 1.64}], "formation_energy_with_fermi_level_at_valence_band_top_eV": {"-1": 6.74, "-3": 9.67}, "formation_energy_with_fermi_level_in_mid_gap_eV": 5.01, "growth_for_these_energies": {"favours_the_defect": "most", "chemical_potentials_from_elements_at_0_K_eV": {"Y": -8.83, "W": -5.96}, "in_equilibrium_with": ["O₂ gas at 1000 K and 1 bar", "solid Y₂W₃O₁₂ (structure from our own calculations)"]}}, "bader_charges": {"method": "Bader's partition of r²SCAN's density in our DFT code, on VASP's structures and spins, in units of e. They are usually much smaller than formal charges.", "by_the_cell's_charge": {"−1": {"guest": 2.32, "atom_that_it_replaces": 3.18, "nearest_neighbours": [{"element": "O", "count": 6, "mean_charge": -1.01, "in_the_perfect_crystal": -1.06}]}, "−3": {"guest": 2.29, "atom_that_it_replaces": 3.18, "nearest_neighbours": [{"element": "O", "count": 6, "mean_charge": -1.1, "in_the_perfect_crystal": -1.06}]}}}, "second_code": {"method": "Our DFT code repeated the stable states in r²SCAN as single points on VASP's structures and spins, with its own PAW files and its own energies of the elements. It then searched each for a lower electronic state, with the spin free and the atoms held. The structures, the band edges, any change in a larger supercell and any hydrogen-like estimate are taken from the first calculation, so those aren't checked.", "levels_above_valence_band": {"(−1/−3)": {"VASP_eV": 1.47, "dft_eV": 1.49, "difference_as_percent_of_the_gap": 0.8}}, "formation_energy_from_the_elements_in_mid_gap": {"dft_eV": 2.13, "difference_as_percent": 27.0}, "search_by_charge": {"−1": "It found no state more than 0.05 eV lower.", "−3": "It found no state more than 0.05 eV lower."}}}, "HSE06": {"method": {"name": "HSE06 supercell at one k-point, with the atoms relaxed from where r²SCAN left them after a search in PBEsol, and corrected for its size, with r²SCAN's changes of energy in a larger supercell of 160 atoms", "program": "Our DFT code, after the semilocal runs in VASP 6.6.1, with our own scripts for the search, the relaxations and the size correction", "known_error": "As it's run here, against 18 measured levels of s and p elements on a site (13 in Si or Ge), this method was 0.08 eV off on average, or 9% of the gap (36% at worst), and mostly too high, where guessing mid-gap is 32% off. That passed our mark. The tests of the method as it's run here weren't blind: the calculation, and our rules for which values count, were refined after results on those cases had been seen, though nothing was fitted to them."}, "values": {"host_band_gap_eV": 3.17, "stable_charges": null, "transition_levels": [{"charges": "0/-1", "above_valence_band_eV": null, "below_conduction_band_eV": null}, {"charges": "-1/-3", "above_valence_band_eV": 1.57, "below_conduction_band_eV": 1.59}]}}, "DD-RSH-CAM": {"method": {"name": "DD-RSH-CAM supercell at one k-point, with the atoms relaxed from where r²SCAN left them after a search in PBEsol, and corrected for its size, with r²SCAN's changes of energy in a larger supercell of 160 atoms", "program": "Our DFT code, after the semilocal runs in VASP 6.6.1, with our own scripts for the search, the relaxations and the size correction", "known_error": "As it's run here, against 16 measured levels of s and p elements on a site (13 in Si or Ge), this method was 0.10 eV off on average, or 10% of the gap (42% at worst), and mostly too high, where guessing mid-gap is 31% off. That passed our mark. It gave no value for 2 more. The tests of the method as it's run here weren't blind: the calculation, and our rules for which values count, were refined after results on those cases had been seen, though nothing was fitted to them."}, "values": {"host_band_gap_eV": 3.86, "stable_charges": null, "transition_levels": [{"charges": "0/-1", "above_valence_band_eV": null, "below_conduction_band_eV": null}, {"charges": "-1/-3", "above_valence_band_eV": 2.17, "below_conduction_band_eV": 1.69}]}}}, "formation_energy_from_the_elements_in_mid_gap": {"about": "The guest comes from its element at 0 K, and any atom that it replaces returns to its own, so no compound limits their chemical potentials. The Fermi level is in the middle of HSE06's gap, and each method has its own lowest charge there. The elements have r²SCAN's structures and magnetic orders in each method, but for weak moments and moves worth under 0.05 eV, and any change that r²SCAN found in a larger supercell is added in each. Unless it's noted otherwise, the r²SCAN and rev-vdW-DF2 values are VASP's, shifted by our DFT code's difference from it on single points in r²SCAN. The HSE06 value comes from the same code and supercells as its levels, with no dispersion forces. The rev-vdW-DF2 value comes from single points in VASP on r²SCAN's structures and spins, at each charge within 0.5 eV of the lowest in r²SCAN. HSE06's and rev-vdW-DF2's formation energies haven't been checked against measurements. The shift of VASP's values is 0.45 eV upwards.", "r²SCAN": {"program": "VASP, shifted towards our DFT code", "charge": -3, "energy_eV": 2.13}, "HSE06": {"no_value": "It isn't settled in this method."}, "rev-vdW-DF2": {"program": "VASP, shifted towards our DFT code", "charge": -3, "energy_eV": 2.09}, "agreement": {"on_the_sign": "they agree", "spread_eV": 0.04, "spread_as_percent_of_the_mean_size": 2}}, "explaining_quantities": {"about": "These are for the first supercell, and the charges that came out stable, except those whose energy is only an estimate. Each functional relaxes from the last one's structure, and stops once it's predicted to gain under 8 meV more (16 in r²SCAN, after its first step), so distances may be a few hundredths of an Å off its own minimum, or still the last one's. One k-point can split bonds that should be equal, by as much as 6% for a soft centre in a narrow gap, and so a splitting of that size doesn't show a real distortion. A guest's move off its site may be false too. Orbitals are Kohn–Sham ones at the supercell's one k-point, which misses the band edges, and count from that functional's own valence-band top with no correction for the cell's charge, so they aren't transition levels. The nearest atoms needn't all be bonded.", "host_band_edges_on_r²SCAN's_structure_with_the_mean_potentials_aligned": {"r²SCAN": {"valence_band_top_eV": 0.0, "conduction_band_bottom_eV": 2.1}, "HSE06": {"valence_band_top_eV": -0.67, "conduction_band_bottom_eV": 2.43}}, "host_static_permittivity_in_r²SCAN_principal_values": [10.3, 37.6, 60.6], "r²SCAN": {"moments_and_shares": "within VASP's atomic spheres", "nearest_atoms_of_the_replaced_atom_Å": {"O": [1.76, 1.81, 1.82, 1.99, 2.02, 2.18]}, "by_charge": {"-1": {"nearest_atoms_Å": {"O": [2.18, 2.18, 2.19, 2.31, 2.33]}, "guest_off_its_site_Å": 0.17, "largest_move_of_a_host_atom_Å": 0.88, "the_cell's_moment_μB": 0, "highest_filled_orbital": {"eV": 0.1, "percent_on_the_guest": 1}, "lowest_empty_orbital": {"eV": 2.21, "percent_on_the_guest": 0}}, "-3": {"nearest_atoms_Å": {"O": [2.13, 2.14, 2.15, 2.19, 2.21, 2.34]}, "guest_off_its_site_Å": 0.07, "largest_move_of_a_host_atom_Å": 0.4, "the_cell's_moment_μB": 0, "highest_filled_orbital": {"eV": -0.08, "percent_on_the_guest": 1}, "lowest_empty_orbital": {"eV": 2.33, "percent_on_the_guest": 0}}}}, "HSE06": {"moments_and_shares": "Hirshfeld's and Voronoi's, in our DFT code", "nearest_atoms_of_the_replaced_atom_Å": {"O": [1.74, 1.8, 1.81, 1.98, 2.01]}, "by_charge": {"-1": {"is_settled": false, "nearest_atoms_Å": {"O": [2.17, 2.17, 2.19, 2.31, 2.32]}, "guest_off_its_site_Å": 0.17, "largest_move_of_a_host_atom_Å": 0.9, "the_cell's_moment_μB": 0, "highest_filled_orbital": {"eV": 0.09, "percent_on_the_guest": 0}, "lowest_empty_orbital": {"eV": 3.25, "percent_on_the_guest": 0}}, "-3": {"is_settled": false, "nearest_atoms_Å": {"O": [2.12, 2.12, 2.14, 2.17, 2.19, 2.33]}, "guest_off_its_site_Å": 0.08, "largest_move_of_a_host_atom_Å": 0.41, "the_cell's_moment_μB": 0, "highest_filled_orbital": {"eV": -0.13, "percent_on_the_guest": 0}, "lowest_empty_orbital": {"eV": 3.37, "percent_on_the_guest": 0}}}}, "DD-RSH-CAM": {"moments_and_shares": "Hirshfeld's and Voronoi's, in our DFT code", "nearest_atoms_of_the_replaced_atom_Å": {"O": [1.73, 1.79, 1.8, 1.97, 1.99]}, "by_charge": {"-1": {"is_settled": false, "nearest_atoms_Å": {"O": [2.1, 2.15, 2.17, 2.17, 2.3, 2.3]}, "guest_off_its_site_Å": 0.18, "largest_move_of_a_host_atom_Å": 0.94, "the_cell's_moment_μB": 0, "highest_filled_orbital": {"eV": 0.04, "percent_on_the_guest": 0}, "lowest_empty_orbital": {"eV": 3.98, "percent_on_the_guest": 0}}, "-3": {"is_settled": false, "nearest_atoms_Å": {"O": [2.12, 2.14, 2.16, 2.18, 2.32]}, "guest_off_its_site_Å": 0.1, "largest_move_of_a_host_atom_Å": 0.44, "the_cell's_moment_μB": 0, "highest_filled_orbital": {"eV": -0.21, "percent_on_the_guest": 0}, "lowest_empty_orbital": {"eV": 4.09, "percent_on_the_guest": 0}}}}}, "structure": {"host": {"relaxed_in": "r²SCAN", "relaxed_by": "our DFT code", "cell": {"a": 5.285, "b": 5.195, "c": 7.74, "beta": 91.36}, "sites": [["W", "4e", 0.2458, 0.2352, 0.2141], ["O", "4e", 0.0393, 0.5369, 0.2825], ["O", "4e", 0.2482, 0.1853, 0.494], ["O", "4e", 0.469, 0.5314, 0.7175]], "starting_structure": "a calculated one from the Materials Project"}, "defect_in_r²SCAN": {"supercell_vectors_Å": [[0.0, -10.39, 0.0], [10.571, 0.0, 0.012], [5.093, -5.195, 7.743]], "the_16_nearest_atoms_from_the_guest_by_charge_Å": {"-1": [["O", -1.73, -1.22, -0.08], ["O", 1.32, -1.73, 0.02], ["O", -1.1, 1.71, 0.79], ["O", 1.77, 1.11, 0.67], ["O", -0.37, 0.81, -2.13], ["O", 0.03, -0.5, 2.28], ["O", -1.3, 0.9, -3.3], ["O", -0.85, -1.6, -3.2], ["O", 1.71, -1.13, -3.07], ["W", -2.47, -2.71, 0.62], ["W", -2.67, 2.54, 0.7], ["O", -2.54, 2.35, -1.48], ["O", 1.19, 3.61, 0.1], ["W", 2.84, 2.51, 0.64], ["W", 0.41, -0.07, -3.83], ["W", 2.65, -2.73, 0.68]], "-3": [["O", -1.8, -1.13, -0.17], ["O", 0.08, 0.58, -2.05], ["O", 1.23, -1.75, -0.22], ["O", -1.09, 1.79, 0.63], ["O", 1.78, 1.11, 0.7], ["O", -0.02, -0.49, 2.29], ["W", -2.51, -2.64, 0.52], ["O", -2.49, 2.22, -1.68], ["W", 2.58, -2.67, 0.52], ["W", -2.69, 2.57, 0.54], ["O", -0.98, -1.48, -3.33], ["W", 2.77, 2.55, 0.55], ["O", -0.98, -3.66, 0.49], ["O", 1.15, 3.65, 0.01], ["W", 0.12, 0.2, -3.84], ["O", 2.66, 2.23, -1.66]]}}}, "notes": {"on all the methods": ["Charges from −1 to −3 were calculated, in a supercell of 64 atoms whose images lie 10.4 Å apart. There, at one mean-value k-point, away from Γ, VASP relaxed 53 defect structures with PBEsol, and then, with r²SCAN, the best at each charge that the defect held. A relaxation stops, often at its first step in the second functional, once it is predicted to gain under 4 meV more in the first or 8 meV in the second (16 after its first step), and that gain is counted. One that runs out of steps may have up to 50 meV left. The size correction (after Kumagai and Oba) uses a static permittivity of 10 to 61 by axis. Of the structures in PBEsol, 24 began from random distortions, at charges of −1 and −3, and ten of these came to no usable end. Where PBEsol left other forms near the best there, the lowest few were relaxed in r²SCAN too. That stage found no clearly lower state that is counted.", "At a charge of −1 at least one starting structure didn't settle, or moved atoms too far out for this cell, and is left out.", "This Y has no valence electron left to give once the defect's charge is −3, so at −1 the further holes are on the host's atoms.", "Only the nearest neighbours are listed, so longer bonds may be left out.", "Every value leaves out spin–orbit coupling, which in r²SCAN narrows the host's gap by 0.05 eV (2%).", "The host was relaxed with its symmetry kept. On a coarser k-mesh that both codes took, VASP's gap with the supercell's PAW files differs from our DFT code's in HSE06 by −0.182 eV (−5.9%), and in DD-RSH-CAM by −0.275 eV (−7.0%). The conduction-band bottom is set by our DFT code's gap, so depths below it from VASP's cells would change by as much against VASP's own.", "DD-RSH-CAM's share of exact exchange comes from the electronic permittivity in r²SCAN, and wasn't made self-consistent. Fitted to the screening in the random-phase approximation on r²SCAN's bands, its inverse range is 1.33 Å⁻¹.", "The search can still miss a lower structure. In 91 settled defects of a random sample, twelve further random starting structures at each charge that they held lowered the least energy at some Fermi level by over 0.1 eV in 11, in r²SCAN's first supercell. The median of those falls was 0.4 eV (17% of the gap), and the largest 1.9 eV. Counting unstable charges too, 27 of 424 states fell by over 0.1 eV. This record's values include no such further random structures.", "To scale any error here, 0.1 eV is 3.2% of this crystal's gap in HSE06. The tests and other runs of ours that the methods' notes cite mostly used earlier builds of the programs."], "on r²SCAN": ["Aligned by the mean electrostatic potential, HSE06's valence-band top lies 0.67 eV below r²SCAN's, and its conduction-band bottom 0.33 eV above r²SCAN's, whose gap is 2.10 eV with the supercell's settings. Unless it is said below, a deep level stays put while those edges move, so its depth changes by that edge's shift.", "With r²SCAN, VASP also relaxed the states that are stable or nearly so in a larger supercell, of 160 atoms whose images lie 13.9 Å apart, and corrected them likewise. That changed their energies by −0.13 eV at −1, −0.10 eV at −2, +0.29 eV at −2 with the hole trapped and +0.02 eV at −3. The results include those changes, while the structures are the first cell's. Any other charge takes the change of the nearest one that was repeated without a trapped carrier. Counting from the valence-band top, the first cell alone gave (0/−1) not settled; (−1/−3) at 1.39 eV.", "The level (−1/−3) takes more than one electron at once (negative U), and there the charge −2 lies 0.50 eV higher with its hole self-trapped (and its self-interaction taken out). It isn't known whether the defect can turn positive.", "At a charge of −3, it has 6 O at 2.13 to 2.34 Å, where W had 6 O at 1.75 to 2.18 Å.", "These further numbers aren't settled. The distortion that traps the hole costs 1.44 eV, so that its light would peak at 0.70 eV. With a calculated band mass of 4.1 free-electron masses, a hydrogen-like model would bind the hole at a charge of 0 by roughly 0.067 eV.", "No charge more positive than −1 was calculated. The defect may rearrange again to take more carriers, so which of those are stable isn't known.", "These numbers aren't settled, and are only for information. With the Fermi level at the valence-band top, the formation energy came out at 6.67 eV or less at a charge of 0. A bound isn't a run's energy, but that of the next charge with a weakly bound carrier added.", "With the Fermi level at the valence-band top, the formation energy is 8.71 eV at a charge of −2. By these runs that charge is never stable.", "O₂ is taken as no richer than at 1000 K and 1 bar, and all else is at 0 K.", "Where Y has a partly filled d shell, its levels are less sure, since r²SCAN misplaces such a shell. In such a compound of W, HSE06's gap may be too wide as well as too narrow, and the levels' depths err with it. The edges' error also passes into the formation energies of charged states, and of those with a shallow or localised carrier.", "The chemical potentials rest on energies at 0 K in r²SCAN, by our DFT code, of the elements, the host and any competing phases, each relaxed within its symmetry and searched for lower magnetic states in small cells. Those phases were picked from lists of known and predicted crystals by earlier calculations and learned potentials' estimates, so one may have been missed. Unmeasured cells that seem to be only the host with a little of the guest weren't counted.", "Between the charges −1 and −3 this Y's Bader charge changes by only 0.03 e, so the carriers that make that difference probably lie mostly on the host's atoms."], "on HSE06": ["Our DFT code then relaxed the perfect cell and four of the defect's structures in HSE06, on the same lattice. The perfect cell's atoms moved by up to 0.07 Å, which gained 0.29 eV, and the defect's structures were given the same moves beforehand. The valence-band top and the gap of 3.17 eV are HSE06's by our DFT code for the crystal's own cell, whose atoms were relaxed likewise, but on a k-mesh and with its symmetry kept. That widened the gap by 0.06 eV.", "The study in r²SCAN has these doubts. No charge more positive than −1 was calculated. The defect may rearrange again to take more carriers, so which of those are stable isn't known. The hybrid started only from its structures, so a level beside a charge of 0 isn't settled here either.", "At each structure's end our DFT code searched for a lower electronic state, with the net spin free. The atoms were held in that search, so it can miss a state that is lower only once they have moved. For the states that count it found none more than 0.03 eV lower.", "With r²SCAN, VASP also relaxed the states that are stable or nearly so in a larger supercell, of 160 atoms whose images lie 13.9 Å apart, and corrected them likewise. That changed their energies by −0.13 eV at −1, −0.10 eV at −2 and +0.02 eV at −3. HSE06 wasn't run in that cell, and its energies at those charges are given the same changes. Any other charge takes the change of the nearest one that was repeated without a trapped carrier. Where its own hole is spread and not trapped, that state takes the change of the one without it.", "As the Fermi level rises through the gap, the defect's charge seems to go from 0 to −1, then −3. (0/−1) isn't settled: at a charge of 0, its hole might trap itself in so polar a crystal, and no distortion that would trap it was calculated. (−1/−3) lies 1.57 eV above the valence-band top and 1.59 eV below the conduction-band bottom. It takes more than one electron at once (negative U), and there the charge −2 lies 0.52 eV higher. It isn't known whether the defect can turn positive.", "Counting from the valence-band top, the study from r²SCAN's energies, in HSE06's gap of 3.10 eV on r²SCAN's structure, has (0/−1) not settled; (−1/−3) at 1.47 eV. Not all of that study's levels are settled.", "At a charge of −3, it has 6 O at 2.12 to 2.33 Å, where W had 6 O at 1.74 to 2.18 Å.", "The defect's own relaxation in HSE06 gained 0.04 eV at −1, 0.08 eV at −2 and 0.03 eV at −3.", "In such a compound of W, HSE06's gap may be too wide as well as too narrow, and the levels' depths err with it."], "on DD-RSH-CAM": ["Our DFT code then relaxed the perfect cell and four of the defect's structures in DD-RSH-CAM, on the same lattice. The perfect cell's atoms moved by up to 0.17 Å, which gained 1.23 eV, and the defect's structures were given the same moves beforehand. The valence-band top and the gap of 3.86 eV are DD-RSH-CAM's by our DFT code for the crystal's own cell, whose atoms were relaxed likewise, but on a k-mesh and with its symmetry kept. That narrowed the gap by 0.04 eV. DD-RSH-CAM's share of exact exchange falls from 100% at short range to 19% at long range, which is the inverse of the crystal's electronic permittivity, and is half way between at 0.4 Å. Where a band edge is made of d levels whose shell isn't full, DD-RSH-CAM's gap can be far too wide: by 1 to 3 eV in the monoxides from MnO to NiO (Liu et al., 2020, J. Phys.: Condens. Matter 32, 015502). In our tests it is 0.7 eV too wide in TiO₂, whose shell is empty, and in LiCoO₂, whose cobalt has no moment, it is 6.5 eV where HSE06 gives 4.2.", "The study in r²SCAN has these doubts. No charge more positive than −1 was calculated. The defect may rearrange again to take more carriers, so which of those are stable isn't known. The hybrid started only from its structures, so a level beside a charge of 0 isn't settled here either.", "At each structure's end our DFT code searched for a lower electronic state, with the net spin free. The atoms were held in that search, so it can miss a state that is lower only once they have moved. For the states that count it found none more than 0.03 eV lower.", "With r²SCAN, VASP also relaxed the states that are stable or nearly so in a larger supercell, of 160 atoms whose images lie 13.9 Å apart, and corrected them likewise. That changed their energies by −0.13 eV at −1, −0.10 eV at −2 and +0.02 eV at −3. DD-RSH-CAM wasn't run in that cell, and its energies at those charges are given the same changes. Any other charge takes the change of the nearest one that was repeated without a trapped carrier. Where its own hole is spread and not trapped, that state takes the change of the one without it.", "As the Fermi level rises through the gap, the defect's charge seems to go from 0 to −1, then −3. (0/−1) isn't settled: at a charge of 0, its hole might trap itself in so polar a crystal, and no distortion that would trap it was calculated. (−1/−3) lies 2.17 eV above the valence-band top and 1.69 eV below the conduction-band bottom. It takes more than one electron at once (negative U), and there the charge −2 lies 0.25 eV higher. It isn't known whether the defect can turn positive.", "Counting from the valence-band top, the study from r²SCAN's energies, in HSE06's gap of 3.1 eV, has (0/−1) not settled; (−1/−3) at 1.47 eV. That puts (−1/−3) 1.64 eV below HSE06's conduction-band bottom. Not all of that study's levels are settled.", "At a charge of −1, it has 6 O at 2.10 to 2.30 Å, where W had 6 O at 1.72 to 2.17 Å, and one O atom has moved 0.9 Å away from the defect's site, and two O have formed a bond of 1.42 Å.", "The defect's own relaxation in DD-RSH-CAM gained 0.15 eV at −1, 0.29 eV at −2 and 0.14 eV at −3.", "The following capture's numbers are only for information, and aren't settled, since one of its two states isn't counted as stable. At a charge of −2 the defect can capture an electron from the conduction-band bottom, which frees 1.94 eV. The atoms then move, by 7.9 amu^½ Å in mass-weighted distance, and give 1.95 eV to phonons, which is more than that, so it gives off no light. Of that relaxation, 0.44 eV is the correction for the cell's size, mostly for the ions' polarisation beyond it. The motion and its forces are only those within the cell. By the forces that set off that motion, the phonons' mean energy is 57 meV, and so the Huang–Rhys factor is 34. The two states' parabolas cross 0.00 eV up, which is the classical barrier to capture without light. Any error in DD-RSH-CAM's gap passes into these energies. This capture is at the level (−2/−3), 1.92 eV above the valence-band top and 1.94 eV below the conduction-band bottom. That isn't among the levels above, since the state at a charge of −2 misses being stable by 0.25 eV where it comes nearest."]}, "run_times": ["HSE06 single point, with a search for lower states, in our DFT code (64 atoms): 432 s on 8 vCPUs (AMD EPYC).", "HSE06 relaxation, with a search for lower states, in our DFT code, 5 runs (64 atoms): 259 to 1,468 s each on 8 vCPUs (AMD EPYC, Intel Xeon).", "HSE06 band edges of the host in our DFT code (16 atoms): 20 s on 16 vCPUs (AMD EPYC).", "HSE06 relaxation of the host's own cell in our DFT code (16 atoms): 77 s on 8 vCPUs (AMD EPYC).", "HSE06 band edges of the host in our DFT code (16 atoms): 58 s on 8 vCPUs (Intel Xeon).", "DD-RSH-CAM single point, with a search for lower states, in our DFT code, 2 runs (64 atoms): 314 to 435 s each on 8 vCPUs (AMD EPYC, Intel Xeon).", "DD-RSH-CAM relaxation, with a search for lower states, in our DFT code, 5 runs (64 atoms): 954 to 2,451 s each on 8 vCPUs (Intel Xeon).", "DD-RSH-CAM band edges of the host in our DFT code (16 atoms): 30 s on 16 vCPUs (AMD EPYC).", "DD-RSH-CAM relaxation of the host's own cell in our DFT code (16 atoms): 395 s on 8 vCPUs (Intel Xeon).", "DD-RSH-CAM band edges of the host in our DFT code (16 atoms): 154 s on 8 vCPUs (Intel Xeon).", "HSE06 single point of a reference in our DFT code, 2 runs (1 to 2 atoms): 19 to 32 s each on 8 vCPUs (AMD EPYC).", "r²SCAN single point, with a search for lower states, in our DFT code, 3 runs (64 atoms): 38 to 136 s each on 8 vCPUs (AMD EPYC).", "r²SCAN single point of a reference in our DFT code, 2 runs (1 to 2 atoms): 4 to 11 s each on 8 vCPUs (AMD EPYC, Intel Xeon)."]}